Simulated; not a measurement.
{"material": "amorphous Si₇₉Ca₁₅Al₆ oxynitride with 23% N", "family": "silicate glasses and oxynitrides", "design": {"base": "Si", "second": "Ca", "second_percent": 15, "third": "Al", "third_percent": 6, "fourth": null, "fourth_percent": 0, "nitrogen": 23}, "nominal_atomic_percent": {"Al": 2.28, "Ca": 5.7, "N": 14.26, "O": 47.75, "Si": 30.01}, "method": "One cell of this glass, which learned potentials quenched from the melt and DFT then relaxed. One cell's values scatter about the glass's. Springs kept the hot anions from pairing. So fast a quench leaves more disorder than a real glass has, and the composition may really crystallise or unmix. VASP then calculated the cells in r²SCAN+rVV10 at one k-point, without spin. A cell counts as relaxed if no force is over 0.15 eV/Å. A learned potential proposes how the ions follow a strain or a field, and directions in which it slides are pinned. That can leave one cell's modulus a fifth too high. The moduli are Voigt's averages, an upper bound. Neighbours are counted within 1.32 times the cation's usual distance to its three nearest anions, and their means are over the cations. The mean bond length averages each kind of bond's median. The formation energy is from the elements' crystals and molecules, whose runs had their own cutoff and k-meshes, with no correction. The electrons' responses are plain r²SCAN's. The spectrum is of independent electrons on a finer mesh, with the empty bands raised by HSE06's shift. Tauc's line is fitted where α is 30,000 to 200,000 per cm, and no gap is given where it ends well below the cells' lowest transitions. The index is at 633 nm, from ε∞ in a finite field, with that spectrum's dispersion.", "check_against_measurements": {"summary": "Against measurements on dense films and bulk glasses of oxides and oxynitrides, this method's mean error, and its root-mean-square error in a change, were: density 1% low and 5% (45 cases); Young's modulus 18% low and 21% (29 cases); index 1% high and 3% (34 cases); dielectric constant κ 3% low and 37% (76 cases); Tauc gap 13% low and 23% (31 cases, and 1 with no value). Over amorphous materials of all sorts, they were 1% high and 2% for 50 bond lengths, and 1% high and 13% for 53 coordination numbers. No formation energy or thermal conductivity was compared.", "properties": {"density": {"bar": "met", "least_change_taken_as_resolved": "12%"}, "Young's modulus": {"bar": "missed, with an error in a change of 21% (23% among films), against a bar of 11% and 64% for predicting no change", "least_change_taken_as_resolved": "26%"}, "refractive index": {"bar": "missed, with an error in a change of 4.1% among films, against a bar of 3.5% and 19% for predicting no change", "least_change_taken_as_resolved": "7%"}, "dielectric constant κ": {"bar": "missed, with an error in a change of 37% (45% among films), against a bar of 15% and 90% for predicting no change", "least_change_taken_as_resolved": "57%"}, "Tauc gap": {"bar": "missed, with an error in a change of 23%, against a bar of 9% and 39% for predicting no change", "least_change_taken_as_resolved": "26%"}, "mean bond length": {"bar": "missed, with an error in a change of 2.7% among films, against a bar of 2% and 22% for predicting no change", "least_change_taken_as_resolved": "4%"}, "mean coordination number": {"bar": "missed, with an error in a change of 13% (15% among films), against a bar of 10% and 69% for predicting no change", "least_change_taken_as_resolved": "17%"}}}, "atoms_in_the_cell": {"Al": 2, "Ca": 6, "N": 14, "O": 48, "Si": 30}, "density_g_per_cm3": 2.8, "youngs_modulus_gpa": 124.216, "mean_coordination": 4.368, "mean_bond_length_angstrom": 1.848, "formation_energy_ev_per_atom": -2.554, "static_dielectric_constant": 7.249, "refractive_index": 1.69, "tauc_gap_ev": 5.804, "bulk_modulus_gpa": 88.904, "shear_modulus_gpa": 49.014, "electronic_dielectric_constant": 2.805, "hse06_gap_between_levels_at_gamma_ev": 4.65, "failures": [], "structure_from_the_learned_potential": {"cubic_cell_side_angstrom": 10.804, "positions_angstrom": {"Al": [[9.147, 6.002, 1.652], [3.627, 6.997, 9.653]], "Ca": [[2.085, 3.403, 9.428], [5.585, 10.123, 2.631], [7.036, 8.147, 5.773], [1.316, 3.103, 2.39], [2.406, 9.698, 10.649], [9.07, 3.316, 10.215]], "N": [[0.255, 2.302, 6.829], [1.615, 5.017, 3.64], [7.758, 5.957, 5.395], [5.058, 5.671, 1.18], [7.514, 6.345, 2.401], [2.72, 7.045, 0.546], [9.462, 0.314, 8.407], [6.929, 9.991, 9.775], [9.827, 4.946, 2.905], [6.924, 7.325, 10.469], [3.479, 9.468, 6.884], [5.895, 8.118, 7.821], [9.62, 2.441, 1.712], [7.683, 3.621, 3.584]], "O": [[5.561, 5.304, 4.045], [6.36, 4.722, 7.476], [2.649, 9.951, 1.976], [8.194, 6.191, 8.228], [0.198, 6.709, 1.678], [5.234, 7.989, 1.766], [5.681, 10.456, 5.715], [1.944, 2.81, 4.966], [1.386, 4.537, 0.549], [9.501, 10.656, 3.01], [10.257, 2.694, 4.285], [7.386, 1.094, 2.171], [8.988, 4.098, 6.978], [3.559, 6.797, 3.325], [3.885, 3.229, 0.282], [5.054, 0.731, 0.465], [10.402, 7.283, 7.176], [1.228, 0.917, 3.67], [1.346, 0.131, 7.69], [3.798, 1.312, 6.445], [7.308, 9.371, 3.787], [7.446, 1.537, 9.939], [9.181, 0.055, 0.38], [3.383, 5.081, 5.541], [3.211, 7.197, 7.958], [4.258, 5.407, 9.353], [10.763, 7.101, 4.388], [1.134, 8.83, 5.957], [9.279, 8.962, 5.339], [4.362, 3.272, 8.118], [0.84, 4.791, 6.401], [1.221, 8.721, 8.679], [3.311, 1.605, 2.282], [6.186, 4.004, 10.07], [5.052, 0.908, 8.728], [10.767, 3.917, 8.875], [10.649, 0.336, 5.648], [8.092, 0.59, 5.193], [9.493, 7.932, 9.56], [4.699, 7.343, 5.615], [0.761, 6.473, 9.711], [6.311, 2.007, 6.668], [5.836, 3.123, 1.758], [2.457, 1.213, 10.546], [8.936, 5.61, 10.756], [5.868, 1.623, 4.057], [4.503, 8.549, 10.018], [3.595, 10.585, 4.263]], "Si": [[7.217, 5.34, 3.911], [6.712, 2.43, 2.898], [10.622, 0.736, 7.297], [4.893, 1.898, 7.466], [7.841, 5.248, 6.909], [1.906, 4.436, 5.174], [6.065, 0.634, 9.947], [4.046, 10.636, 5.823], [2.564, 0.287, 3.073], [1.258, 6.124, 0.45], [4.272, 6.086, 4.633], [6.064, 8.523, 9.438], [8.654, 10.113, 4.285], [10.589, 3.828, 7.269], [0.054, 7.566, 8.725], [3.939, 6.865, 1.756], [6.573, 1.012, 5.418], [4.362, 7.973, 7.137], [6.363, 6.834, 1.253], [5.238, 4.102, 0.629], [10.574, 8.01, 5.697], [9.02, 0.862, 1.797], [5.358, 4.465, 8.691], [0.318, 5.928, 3.323], [8.472, 0.12, 9.682], [3.664, 1.642, 0.679], [0.557, 1.791, 5.113], [9.338, 3.37, 3.146], [8.349, 6.747, 9.72], [1.814, 9.457, 7.282]]}}, "structure_relaxed_by_dft": {"cubic_cell_side_angstrom": 10.76, "positions_angstrom": {"Al": [[9.124, 5.998, 1.655], [3.584, 6.987, 9.604]], "Ca": [[2.067, 3.382, 9.386], [5.567, 10.093, 2.616], [7.011, 8.126, 5.745], [1.295, 3.075, 2.374], [2.368, 9.684, 10.588], [9.002, 3.315, 10.151]], "N": [[0.247, 2.279, 6.797], [1.643, 4.992, 3.609], [7.739, 5.948, 5.372], [5.032, 5.66, 1.19], [7.493, 6.334, 2.407], [2.695, 7.028, 0.543], [9.418, 0.273, 8.357], [6.892, 9.949, 9.74], [9.806, 4.917, 2.89], [6.89, 7.299, 10.437], [3.483, 9.431, 6.873], [5.875, 8.056, 7.799], [9.58, 2.427, 1.693], [7.648, 3.608, 3.571]], "O": [[5.538, 5.274, 4.027], [6.316, 4.716, 7.427], [2.655, 9.905, 1.956], [8.163, 6.154, 8.204], [0.19, 6.688, 1.663], [5.21, 7.981, 1.764], [5.679, 10.412, 5.721], [1.947, 2.784, 4.951], [1.376, 4.508, 0.554], [9.487, 10.601, 2.986], [10.218, 2.675, 4.261], [7.356, 1.083, 2.165], [8.935, 4.063, 6.952], [3.538, 6.794, 3.322], [3.859, 3.225, 0.27], [5.029, 0.732, 0.474], [10.356, 7.236, 7.144], [1.22, 0.904, 3.645], [1.353, 0.128, 7.661], [3.779, 1.316, 6.409], [7.288, 9.35, 3.775], [7.425, 1.534, 9.894], [9.149, 0.027, 0.376], [3.378, 5.063, 5.542], [3.178, 7.155, 7.904], [4.237, 5.405, 9.335], [10.726, 7.073, 4.355], [1.149, 8.775, 5.933], [9.247, 8.918, 5.326], [4.325, 3.277, 8.086], [0.828, 4.769, 6.36], [1.214, 8.679, 8.652], [3.304, 1.605, 2.289], [6.171, 4.0, 10.025], [5.016, 0.917, 8.702], [10.714, 3.891, 8.84], [10.608, 0.309, 5.613], [8.08, 0.612, 5.17], [9.449, 7.91, 9.525], [4.698, 7.324, 5.581], [0.753, 6.426, 9.662], [6.294, 2.016, 6.654], [5.8, 3.106, 1.745], [2.421, 1.221, 10.52], [8.898, 5.584, 10.726], [5.829, 1.611, 4.045], [4.461, 8.534, 9.973], [3.594, 10.528, 4.247]], "Si": [[7.193, 5.327, 3.896], [6.676, 2.421, 2.888], [10.58, 0.713, 7.263], [4.865, 1.905, 7.436], [7.804, 5.229, 6.876], [1.912, 4.41, 5.15], [6.038, 0.636, 9.914], [4.04, 10.589, 5.807], [2.562, 0.275, 3.063], [1.25, 6.096, 0.448], [4.256, 6.065, 4.614], [6.029, 8.486, 9.407], [8.647, 10.082, 4.276], [10.538, 3.804, 7.232], [0.048, 7.526, 8.691], [3.913, 6.859, 1.751], [6.557, 1.017, 5.403], [4.351, 7.928, 7.106], [6.338, 6.816, 1.263], [5.208, 4.1, 0.626], [10.541, 7.964, 5.672], [8.988, 0.851, 1.781], [5.328, 4.468, 8.653], [0.337, 5.895, 3.305], [8.433, 0.096, 9.639], [3.645, 1.643, 0.685], [0.558, 1.768, 5.084], [9.297, 3.354, 3.127], [8.309, 6.719, 9.691], [1.825, 9.408, 7.259]]}}, "run_times": ["melt and quench on the learned potential PET-MAD-S 1.6 (with VASP's single points, to correct its pressure), 6 runs (100 to 103 atoms): 5,141 to 6,643 s each on 4 vCPUs (AMD EPYC, Intel Xeon).", "r²SCAN+rVV10 relaxation in VASP, 6 runs (100 to 103 atoms): 219 to 1,248 s each on 16 vCPUs (AMD EPYC, Intel Xeon).", "r²SCAN response to a field in VASP, 4 runs (100 atoms): 881 to 1,509 s each on 16 vCPUs (AMD EPYC, Intel Xeon).", "r²SCAN+rVV10 force constants in VASP, 4 runs (100 atoms): 496 to 517 s each on 16 vCPUs (AMD EPYC, Intel Xeon).", "r²SCAN+rVV10 elastic constants in VASP, 6 runs (100 to 103 atoms): 678 to 1,760 s each on 16 vCPUs (AMD EPYC, Intel Xeon).", "HSE06 levels in VASP, 4 runs (100 atoms): 138 to 227 s each on 16 vCPUs (AMD EPYC, Intel Xeon).", "r²SCAN optical spectrum in VASP, 4 runs (100 atoms): 546 to 770 s each on 16 vCPUs (AMD EPYC).", "r²SCAN response to a field in VASP (again, by damped steps, as the Born charges had missed their sum rule), 2 runs (100 atoms): 1,674 to 3,768 s each on 16 vCPUs (AMD EPYC)."]}